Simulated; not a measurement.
{"film": "amorphous SnO₂", "defect": "an oxygen vacancy", "series": "Oxygen vacancies in amorphous SnO₂, from site to site", "method": "Plane-wave PAW DFT in our DFT code, at the one k-point (¼, ¼, ¼) and at the film's own fixed lattice. r²SCAN found the structures, with the middle of a smooth cutoff at 330 eV in the searches and then at 540 eV. HSE06, DD-PBE0 and HISS are single points at those structures, at 510 eV. DD-PBE0 has 1/ε∞ = 0.259 of exact exchange, by the film's calculated ε∞, and HISS is a double range-separated hybrid. An even number of electrons was relaxed without spin, and then tested for a lower magnetic state in r²SCAN, but in the hybrids only at saddles with a narrow gap. \"HSE06, relaxed\" is no single point, but has each structure converged again in HSE06. At each charge DFT relaxed starting structures about the site, and for a full shell that stayed there a learned potential proposed more. The lowest form at the site was taken, which needn't be the lowest in the cell. Where hops were searched, it then settled, step by step, into any lower minimum that it reaches with its electrons kept, either over less than 0.2 eV or, if that minimum is no hop away, by a way no higher than its lowest hop. Values are for the settled form unless they say otherwise. A vacancy lies at that O site of the perfect film which is left over when all O are matched to those by the least movement, so it can move while trapped electrons stay on some of the same metals. An ionised one often settles at another site, and its main level then includes that move. Annealing, which wasn't done, would let an ionised one find lower sites and the glass close up further about it, and so raise its levels. Where no other start held two electrons, some moved metals or an O by 1 to 3 Å to make room for them, and how fast such a form arises is unknown. A formation energy has the Fermi level at the conduction edge, counts O from ½O₂ and H from ½H₂ at rest, and has Kumagai and Oba's correction for a charge's images. A level (q/q′) is the Fermi level at which those charges tie. Levels are counted from the same method's conduction edge in the perfect cell, with its atoms at rest, so a negative one is in the gap and a positive one in the band. That edge is at Γ, from a 2×2×2 mesh. Electrons that spread over more than a quarter of the atoms are the band's, and give no value. Atoms' shares and charges, lengths and harmonic wavenumbers are r²SCAN's. A free energy adds the ideal gas and three modes for each atom that comes or goes, and no other change in the film's vibrations or edges. To see whether the glass itself had relaxed, each full shell's form was undone, with any missing O put back in the best of up to 25 holes. A form one hop away wasn't, and may include such a gain. It's the end of one of the lowest few hops, and others may end lower. A metal counts as bonded to O and to H within 2.6 and 2.35 Å for Sn. A bond to O is broken or made if it passes that by 0.15 Å on both sides. Coordinates are in Å from the O, the vacant site, the H or the middle of two H.", "film's_making": "The film is modelled by 6 cubic and periodic cells of 156 atoms, with no surface and no hydrogen of their own. They're fully oxidised (Sn at +4), so no cation dopes them, and they have no carriers. A learned potential cooled each from a melt, at 30 K/ps from 1,900 to 700 K, at no pressure. r²SCAN relaxed the cells to zero pressure, though a cube keeps a shear stress, mostly of 1 to 2 GPa, and aged them: it put a vacancy (neutral, and +2) or a proton at each O, or a hydride beside each metal atom, relaxed, undid that and relaxed again, and kept forms that were over 0.04 eV lower with no O–O or metal–metal bond. A wider search can still find lower ones. A sputtered or ALD film isn't made so, and its structure may differ.", "known_errors": "A random sample of defects was repeated, across some tens of amorphous oxides of In or Sn with various other cations. At the same structures, 34 r²SCAN levels differed in VASP by 0.03 eV, and 70 formation energies by 0.05 (root mean squares; 2 and 4% of the gap). From each method's conduction edge, 136 levels lay on average 0.53 eV higher in r²SCAN than in the RPA with G₀W₀'s edge, and 0.38 higher in HSE06 (20 and 14% of G₀W₀'s gap). DD-PBE0's and HISS's differed from the RPA's by 2 and 4% of it (root mean squares), though their gaps are 19 and 23% wider. None of those was a one-electron level, or that of a hydroxyl's own search. The following tests are of the same methods in amorphous In–Ga–Zn oxides, and not in this film. At 34 sites r²SCAN's search was repeated with twice the effort and another seed. Of their 60 forms, 49 kept their energy within 0.05 eV. Seven came out lower, by up to 0.4 eV (about 30% of r²SCAN's gap), and four higher, by up to 0.75. Forms in five compositions were relaxed again in cells eight times as large, in r²SCAN at the lower cutoff and with no new search. Some bare vacancies then gave their electrons to the band, and fell by 0.4 to 1.5 eV (30% of r²SCAN's gap or more), so the small cell can hold forms that a film wouldn't. They were all three neutral ones whose filled level lay within 0.3 eV of the conduction edge, three of 13 from there to 0.7, and seven of nine at +1 within 0.6, but none of 13 deeper forms. With electrons kept at the defect, 39 levels moved by 0.05 eV (root mean square; 4% of that gap), and 81 formation energies by 0.06, but 20 others, in which more than five atoms move over 0.5 Å, by 0.18 (15%). Where the ionised vacancy barely stays at its site, how far it settles depends on the search. ", "lab_check": "Nothing that this method gives for defects in this film has been checked against measurements. Against six measured amorphous oxides with Sn or Mg, HSE06's gaps were on average 31% too narrow, and HISS's and DD-PBE0's 12 and 15% off (root mean squares). What follows is of the same method in oxides of In, Ga and Zn alone. We found no measured thermodynamic level or formation energy of this defect in an amorphous film, so those and their trends with composition are unchecked. In crystalline ZnO, each method makes the vacancy deep, with no stable +1 charge, as is observed. Its filled level's depth there was 32% (1.0 eV) less than its absorption peak's energy in HSE06, which misses our bar of 0.8 eV, and 9 to 11% less in DD-PBE0 and HISS. With no bar set, 53 neutral vacancies' filled levels in amorphous InGaZnO₄ were compared with the mean optical depths of states in two sorts of transistor, which were put down to vacancies only by comparison with DFT. On average HSE06's were 17 and 31% too shallow, DD-PBE0's 36 and 13% too deep, and HISS's within 15%. HSE06's gap of amorphous InGaZnO₄ is 21% under measured ones, and DD-PBE0's and HISS's are 8 to 9% over.", "cell": {"atoms": "Sn52 O104", "side_Å": 12.75, "film's_density_g/cm³": 6.41}, "site": "cell 6, site 104 (Sn3), an O that was chosen at random, apart from its cell's others", "that_O_in_the_perfect_film": {"its_metals_(and_how_many_O_each_has)": "Sn at 1.99 Å (5 O), Sn at 2.05 Å (6 O), Sn at 2.21 Å (6 O)", "Bader_charge_e": -1.28, "electron's_potential_energy_over_the_mean_at_O_eV": -0.33, "atoms_within_3.5_Å_xyz": "O 0.00 0.00 0.00; Sn -1.36 1.31 -0.63; Sn -0.42 -1.36 1.48; Sn 2.07 0.01 -0.78; O 1.13 -1.49 -1.81; O 2.19 1.17 0.90; O -2.26 -1.43 0.54; O 0.77 -2.61 0.46; O 0.01 2.72 -0.58; O -2.31 1.46 1.12; O 1.36 0.90 -2.52; O 1.44 -1.18 2.55; O -0.86 -0.32 3.19; O -3.25 0.35 -1.02; Sn 1.21 3.05 1.00; O -0.08 2.36 2.52"}, "cell's_gap_eV": {"r²SCAN": 1.06, "HSE06": 2.06, "DD-PBE0": 2.85, "HISS": 2.99, "HSE06, relaxed": 2.14}, "calculated_static_permittivity_in_the_correction": 13.4, "charges": [{"charge": "+2", "starting_structures": "30, of which 10 went to another place or bonding", "film's_change": {"furthest_move": "O by 1.62 Å", "move_over_0.5_Å": "21 O and 5 Sn", "bonds_broken": "11 Sn–O", "bonds_made": "13 Sn–O"}, "atoms_within_3.5_Å_xyz": "O -1.77 -0.57 0.26; O 0.75 -1.07 -1.58; Sn -1.61 1.50 0.17; Sn -0.60 -1.21 1.81; O 1.88 1.25 0.81; Sn 2.23 0.21 -0.90; O -0.87 0.98 2.06; O 0.43 -2.42 0.52; O -0.18 2.73 -0.32; O 1.29 -1.16 2.59; O 1.51 1.10 -2.53; O 2.99 -1.17 0.36; O -2.06 1.84 -1.86; Sn 0.33 -3.14 -1.36", "formation_energy_eV": {"r²SCAN": 1.71, "HSE06": 1.67, "DD-PBE0": 2.39, "HISS": 2.8}, "of_which_the_images'_correction_in_r²SCAN_eV": 0.17, "a_lower_form_one_hop_away": {"hop": "the vacancy moves", "barrier_in_r²SCAN_eV": 0.53, "formation_energy_eV": {"r²SCAN": 1.56, "HSE06": 1.63, "DD-PBE0": 2.34, "HISS": 2.76, "HSE06, relaxed": 1.64}}}, {"charge": "+1", "starting_structures": "3, of which 2 gave electrons to the conduction band", "trapped_electrons": {"of_the_highest_filled_level": "Sn with 4 O has 33% (and gains 0.57 e)"}, "film's_change": {"furthest_move": "O by 2.00 Å", "move_over_0.5_Å": "20 O and 4 Sn", "bonds_broken": "9 Sn–O", "bonds_made": "10 Sn–O"}, "trapped_electrons'_Kohn–Sham_level_eV": {"r²SCAN": -0.78, "HSE06": -1.35, "DD-PBE0": -2.09, "HISS": -2.0}, "formation_energy_eV": {"r²SCAN": 2.39, "HSE06": 2.47, "DD-PBE0": 2.85, "HISS": 3.36}, "of_which_the_images'_correction_in_r²SCAN_eV": 0.08}, {"charge": "0", "starting_structures": "31, of which 6 gave electrons to the conduction band", "trapped_electrons": {"of_the_highest_filled_level": "Sn with 3 O has 34% (and gains 1.01 e)"}, "film's_change": {"furthest_move": "O by 2.05 Å", "move_over_0.5_Å": "13 O and 3 Sn", "bonds_broken": "6 Sn–O", "bonds_made": "9 Sn–O"}, "atoms_within_3.5_Å_xyz": "Sn -1.16 0.83 -1.01; O 0.93 -1.21 -1.64; O 1.92 1.05 0.78; O 0.47 -2.26 0.72; O -1.86 0.49 1.59; Sn 2.36 0.10 -0.94; O -0.64 2.59 0.08; Sn -1.19 -1.43 1.94; O -2.46 -1.62 0.40; O 1.41 1.13 -2.38; Sn 0.48 -3.17 -1.12; O 3.17 -1.22 0.37; Sn 1.21 3.09 0.97; O -3.28 0.32 -1.12", "trapped_electrons'_Kohn–Sham_level_eV": {"r²SCAN": -0.42, "HSE06": -0.93, "DD-PBE0": -1.65, "HISS": -1.43}, "formation_energy_eV": {"r²SCAN": 2.22, "HSE06": 2.03, "DD-PBE0": 2.05, "HISS": 2.45}}], "level_(+2/0)_from_the_conduction_edge_eV": {"r²SCAN": 0.25, "HSE06": 0.18, "DD-PBE0": -0.17, "HISS": -0.17}, "that_level_with_the_lower_forms_one_hop_away_eV": {"r²SCAN": 0.33, "HSE06": 0.2, "DD-PBE0": -0.14, "HISS": -0.15}, "stable_charge_at_the_conduction_edge,_before_any_hop": {"r²SCAN": "+2", "HSE06": "+2", "DD-PBE0": "0", "HISS": "0"}, "those_methods_agree_on_it": false, "levels_with_every_charge_at_the_chosen_site_eV": {"(+2/+1)": {"r²SCAN": 0.68, "HSE06": 0.8, "DD-PBE0": 0.46, "HISS": 0.56}, "(+1/0)": {"r²SCAN": -0.17, "HSE06": -0.44, "DD-PBE0": -0.79, "HISS": -0.91}}, "correlation_energy_U_there,_the_second_electron's_level_less_the_first's_eV": {"r²SCAN": -0.85, "HSE06": -1.24, "DD-PBE0": -1.25, "HISS": -1.47}, "notes": ["At charge +2, relaxing in HSE06 led to another structure, with a move of 0.7 Å, so that has no value.", "At charge +2, the film doesn't go back once the defect is undone, but in r²SCAN stays 0.98 eV over where it began.", "At charge +1, relaxing in HSE06 led to another structure, with a move of 0.7 Å, so that has no value.", "At charge 0, relaxing in HSE06 led to another structure, with a move of 0.6 Å, so that has no value."], "note_on_the_runs": "A run of rough relaxations has up to four, with the time of all and the steps of the longest.", "run_times": ["rough r²SCAN relaxations of a search, in our DFT code, 43 runs (155 to 156 atoms): 63 to 2,494 s each on 4 vCPUs (AMD EPYC, AMD EPYC 9755, Intel Xeon).", "relaxations with a learned potential, and not DFT, 2 runs (155 atoms): 8 to 9 s each on one shared H100.", "r²SCAN relaxation and single point, in our DFT code, 5 runs (155 to 156 atoms): 138 to 565 s each on 8 vCPUs (AMD EPYC, AMD EPYC 9755, Intel Xeon).", "single points in HSE06, DD-PBE0, HISS, with the search for lower states, in our DFT code, 4 runs (155 to 156 atoms): 34 to 135 s each on one H100.", "HSE06 relaxation and single point, in our DFT code, 4 runs (155 to 156 atoms): 22 to 57 s each on one H100.", "the molecule O₂ in each method, in our DFT code (2 atoms): 82 s on one H200.", "r²SCAN force constants by finite differences, in our DFT code (156 atoms): 328 s on 8 vCPUs (Intel Xeon).", "single points in r²SCAN, HSE06, DD-PBE0, HISS, with the search for lower states, in our DFT code (156 atoms): 114 s on one H100.", "single points in HSE06, with the search for lower states, in our DFT code (156 atoms): 35 s on one H100."]}